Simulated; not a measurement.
{"formula": "OsSi", "space_group": "P2_13", "property": "surface energy and band edges", "of": {"face": "(1 1 1)", "terminations": ["half a plane of Os, with 3 Si at 0.57 Å beneath it as cut", "half a plane of Os, with Si at 0.37 Å beneath it as cut"]}, "method": {"name": "r²SCAN on a slab, with HSE06 for the band edges that are marked so", "program": "dft", "known_error": "In our tests on ten faces, ionisation energies were on average 0.4 eV off in HSE06 and 0.8 in r²SCAN, and up to 1.1 and 1.7 too low (MgO), and seven faces' affinities 0.3 and 0.4 eV off on average, and up to 0.9 and 1.2; the surface energy is untested."}, "notes": ["The band edges given are the crystal's own.", "The surface stress is rough: in our test on one face of a metal, it went from 0.8 to 1.9 N/m with the mesh and the thickness.", "The cut leaves half of one plane on each side, and a face that ends in a whole plane can have very different values.", "The slab's two sides differ, so its energy and stress are their means, and any pair of numbers is in the order of the terminations.", "The slab is bare and stoichiometric. A learned potential (PET-OMat) chose its cut and starting positions, from which r²SCAN relaxed it, with its middle held. A reconstruction may have been missed.", "The remaining notes are on the crystal's structure and ground state.", "In an intermetallic compound, boride, carbide or silicide of a transition metal, the gap in r²SCAN can be too wide as well as too narrow.", "With spin–orbit coupling a gap in r²SCAN is usually too narrow, so it needn't be nearer the real one than the gap without."], "caution": "Some of these results are doubtful; see the notes after them.", "structure": {"cell": {"a": 4.758}, "sites": [["Os", "4a", 0.1264, 0.1264, 0.1264], ["Si", "4a", 0.4145, 0.4145, 0.4145]], "relaxed_in": "r²SCAN", "starting_structure": "a measured one from the Crystallography Open Database", "slab": {"atoms": 96, "thickness_A": 16.5, "surface_cell": {"a": 6.73, "b": 11.65, "gamma": 90.0}}}, "values": {"mean_surface_energy_J_per_m2": 2.52, "ionisation_energy_eV": [4.83, 5.18], "electron_affinity_eV": [4.22, 4.56], "ionisation_energy_hse06_eV": [4.87, 5.32], "electron_affinity_hse06_eV": [3.74, 4.18], "work_function_eV": [4.7, 5.05], "mean_tensile_surface_stress_averaged_over_directions_N_per_m": 3.6, "outer_atoms_move_out_from_slab_middle_A": [{"Os": -0.22}, {"Os": -0.59}]}, "ground_state": {"method": "r²SCAN", "program": "dft", "energy_above_hull_meV_per_atom": 0, "magnetic_order": "none"}, "notes_on_the_results": {"notes": ["The slab has no gap, because its faces have states of their own or charge passes between them. Moments or a larger reconstruction could open a gap and lower the energy.", "The band edges in HSE06 rest on its gap for the crystal, of 1.14 eV. In our tests on eight semiconductors of Ru or Ir, HSE06's gaps were 0.3 eV wider than measured on average, and r²SCAN's were the nearer in six.", "HSE06 was run on a mesh that is coarse for a slab with no gap, so its band edges are less sure.", "The cut breaks 31.9 Os–Si (2.37 to 2.77 Å) bonds per nm², besides 15.3 Os–Os (2.91 Å) contacts, for the two new faces together.", "The values leave out spin–orbit coupling, which takes the crystal's gap from 0.61 to 0.29 eV, and can move both band edges.", "Another cut of this face gives 2.53 J/m², as the mean of its two sides."]}, "run_times": {"this_property": ["The learned potential PET-OMat, first guess at the structure, which DFT may not use (8 atoms): 10 s on 4 vCPUs (Intel Xeon).", "The learned potential PET-OMat, screening and relaxations of candidate slabs, 3 runs (at most 128 atoms): from 25 s (1 face) to 3.4 min (8 faces) on 16 vCPUs (AMD EPYC), summing to 4.7 min.", "r²SCAN relaxation in a fixed cell (32 atoms, 20 k-points, cell with vacuum, 7 steps): 7.2 min on 4 vCPUs (AMD EPYC 7R43).", "r²SCAN relaxation in a fixed cell (32 atoms, 48 k-points, cell with vacuum, 5 steps): 71 s on 16 vCPUs (AMD EPYC).", "r²SCAN single point, 4 runs: from 46 s (8 atoms, 2,160 k-points) to 2.5 min (32 atoms, 108 k-points, cell with vacuum) on 4 vCPUs, summing to 6.5 min.", "r²SCAN relaxation in a fixed cell, 10 runs (cell with vacuum): from 18 s (32 atoms, 16 k-points, 8 steps) to 8.5 min (96 atoms, 24 k-points, 8 steps) on 16 vCPUs (Intel Xeon), summing to 19 min.", "r²SCAN single point, 13 runs: from 23 s (48 atoms, 25 k-points, cell with vacuum) to 7.5 min (96 atoms, 45 k-points, cell with vacuum) on 16 vCPUs (Intel Xeon), summing to 28 min.", "r²SCAN single point, 5 runs: from 21 s (8 atoms, 325 k-points) to 56 s (16 atoms, 195 k-points) on 4 vCPUs (Intel Xeon), summing to 3.1 min.", "HSE06 single point with band energies (8 atoms, 128 k-points, bands at 3 k-points): 14 s on 16 vCPUs (AMD EPYC).", "r²SCAN single point with band energies, 2 runs (8 atoms, bands at 1 k-point): 5 s (128 k-points) and 6 s (250 k-points) on 4 vCPUs (Intel Xeon).", "HSE06 single point, 4 runs (cell with vacuum): from 1.7 min (24 atoms, 25 k-points) to 6.7 min (64 atoms, 6 k-points) on 16 vCPUs (Intel Xeon), summing to 13 min.", "Together these used 19 vCPU-hours.", "These runs were for 4 cuts of its faces together."]}}